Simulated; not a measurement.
{"formula": "KSnO(AsO4)", "space_group": "Pna2_1", "property": "orbital make-up of the electronic states", "method": {"name": "r²SCAN, with Löwdin's projections of the states", "program": "our DFT code", "known_error": "In our tests on 61 crystals, our DFT code and VASP agreed within 0.05 eV on a centre and 1 point on a share nine times in ten, but another choice of orbitals often changes a share by 10 to 60% of itself, and typically moves a centre by 0.1 eV, or by 0.3 for an early metal's d and 0.7 for a metal's p."}, "notes": ["Our DFT code projects the states on free atoms' orbitals, made orthogonal by Löwdin's method, and our own script averages over energy, so counts and shares are approximate.", "A shell's centre is the mean energy of the middle 80% of its filled states, over all its element's atoms, and its marks are the means around their 10% and 90% points. Its count includes its share of the bonds, so a formally empty shell has one too.", "What a shell has below the lowest energy that is counted, as in the 2s bands of N, O and F, is left out, so its count can be short.", "Energies are from the valence-band top, and states are counted down to −12 eV, or −17 for K 3p, Sn 5s and As 4s. A shell may have gaps between its marks, so its centre is a mean and needn't be a level. Weight in a distant band can pull a mark far out, and the centre too.", "The shares of the highest filled and the lowest empty state are means over any states that are degenerate with them. Those within 0.3 eV can differ, since a flatter band nearby can outweigh that state.", "These states are calculated without spin–orbit coupling, which would split Sn 5p.", "The remaining notes are on the crystal's structure and ground state.", "The gap in r²SCAN is typically 20 to 30% too narrow, by our tests."], "caution": "Some of these results are doubtful; see the notes after them.", "values": {"filled_shells": {"K 3p": {"electrons_per_atom": 6.0, "centre_eV": -11.31, "lower_mark_eV": -11.4, "upper_mark_eV": -11.2}, "Sn 5s": {"electrons_per_atom": 0.7, "centre_eV": -6.76, "lower_mark_eV": -12.0, "upper_mark_eV": -3.7}, "Sn 5p": {"electrons_per_atom": 0.9, "centre_eV": -4.09, "lower_mark_eV": -7.3, "upper_mark_eV": -1.7}, "As 4s": {"electrons_per_atom": 0.5, "centre_eV": -8.82, "lower_mark_eV": -9.4, "upper_mark_eV": -6.9}, "As 4p": {"electrons_per_atom": 1.2, "centre_eV": -4.88, "lower_mark_eV": -6.5, "upper_mark_eV": -3.1}, "O 2p": {"electrons_per_atom": 5.0, "centre_eV": -2.36, "lower_mark_eV": -6.0, "upper_mark_eV": -0.6}}, "shares_within_0.3_eV_of_the_valence_band_top_percent": {"O 2p": 96, "Sn 5p": 1, "the rest": 2}, "shares_within_0.3_eV_of_the_conduction_band_bottom_percent": {"Sn 5s": 22, "O 2p": 20, "As 4s": 12, "Sn 5p": 1, "the rest": 45}, "shares_of_the_highest_filled_state_percent": {"O 2p": 97, "the rest": 2}, "shares_of_the_lowest_empty_state_percent": {"Sn 5s": 22, "O 2p": 18, "As 4s": 11, "the rest": 49}}, "structure": {"cell": {"a": 13.475, "b": 6.71, "c": 11.004}, "sites": [["K", "4a", 0.1125, 0.1908, 0], ["K", "4a", 0.1306, 0.7749, 0.2615], ["Sn", "4a", 0.125, 0.5003, 0.5576], ["Sn", "4a", 0.2504, 0.2544, 0.3067], ["As", "4a", 0.0018, 0.6663, 0.8085], ["As", "4a", 0.1777, 0.0028, 0.5552], ["O", "4a", 0.0099, 0.4934, 0.4266], ["O", "4a", 0.0096, 0.5207, 0.683], ["O", "4a", 0.0974, 0.1837, 0.2874], ["O", "4a", 0.101, 0.8087, 0.5283], ["O", "4a", 0.099, 0.8203, 0.8295], ["O", "4a", 0.1023, 0.1969, 0.5824], ["O", "4a", 0.2227, 0.4748, 0.4223], ["O", "4a", 0.2309, 0.5446, 0.6803], ["O", "4a", 0.2413, 0.4691, 0.1702], ["O", "4a", 0.2466, 0.5253, 0.9333]], "relaxed_in": "r²SCAN", "starting_structure": "a calculated one from the Materials Project"}, "ground_state": {"method": "r²SCAN", "program": "our DFT code", "energy_above_hull_meV_per_atom": 0, "magnetic_order": "none"}, "notes_on_the_results": {"notes": ["The highest energy at which K 3p holds most of the states is −11.15 eV, and the next band begins 1.50 eV above that.", "The rest of the states lies in shells that aren't named, such as most elements' outer s, or in no orbital, as between the atoms. At the conduction-band bottom it is so large that the named shells are a poor description. Most metals' empty p shells aren't projected on, so their neighbours' counts and shares take in part of that weight."]}, "run_times": {"this_property": ["Our DFT code, r²SCAN single point with density of states (64 atoms, 36 k-points, 225-point k-mesh for the density of states): 6.0 min on 16 vCPUs (AMD EPYC)."]}}